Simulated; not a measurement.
{"material": "amorphous Ca₀.₆Si₀.₄O₁.₄ on 4H-SiC", "family": "amorphous insulators on GaN and silicon carbide", "design": {"channel": "4H-SiC", "host": "Ca", "guest": "Si", "share": 0.4, "nitrogen": 0}, "what": "one cell of amorphous Ca₀.₆Si₀.₄O₁.₄", "formula": "Ca28O66Si19", "method": "Quenched from the melt with the learned potential PET-MAD, which also gave the vibrations, and relaxed with its cell in r²SCAN (our DFT code). The gap with vibrations is from one snapshot, so its difference from the gap at rest is noisy. A gap is at Γ. It passes over one filled level for every 20 anions, and up to as many empty ones that are spread over fewer than ten atoms. The optical permittivity is from r²SCAN in VASP.", "check_against_measurements": {"summary": "Barriers for holes were compared with 18 photoemission values from three groups, mostly of simple oxides on GaN. A change of insulator within one group's values was 0.63 eV off, against 1.03 eV for predicting no change, but among the metal oxides alone it was hardly better than predicting no change. Barriers for electrons failed the same check (1.6 eV off, no better than no change), and oxynitrides, the interface's own dipole and the other properties are unchecked.", "properties": {"barrier for holes": {"bar": "missed, with an error in a change of 0.63 eV, where 0.5 was allowed and predicting no change gives 1.03", "least_change_taken_as_resolved": "0.65 eV"}}, "failed": {"barrier for electrons": "an error in a change of 1.63 eV, against a bar of 0.50 and 1.60 for predicting no change"}}, "known_limit": "Against 12 measured cases on GaN and SiC, ten of this method's conduction edges were within about 0.8 eV, as often high as low. MgO's was about 3 eV too low, and that of an oxide of Al and Ti 1.5 eV too high. So a change in the barrier for electrons between insulators was no better than predicting none.", "caveats": ["By our own rule, a cell is partly crystallised if its cations' strongest Bragg peak is over half a perfect crystal's. Glassy ones have 0.15 to 0.4 of it, and some lie between.", "The hybrid's gaps of these glasses can miss those of real films by about 2 eV either way. Silica's is 9.9 eV against a measured 8.9 (Afanas'ev and Stesmans, 2000), and MgO's barriers on GaN are 2.3 eV for holes and 0.1 for electrons, against a measured 1.2 and 2.8 (Supardan and colleagues, 2019)."], "quench_ps": 14.7, "partly_crystallised": false, "density_g_cm3": 2.603, "optical_permittivity_zz": 2.557, "gap_ev": {"r2scan": 4.166, "hse06": 5.161, "dielectric_dependent_pbe0": 7.183, "dielectric_dependent_pbe0_with_vibrations": 6.812}, "cations": {"Ca": {"anions_around": 5.893, "median_bond_angstrom": 2.378}, "Si": {"anions_around": 4.0, "median_bond_angstrom": 1.629}}, "largest_force_left_ev_angstrom": 0.021, "structure_from_learned_potential": {"lattice_angstrom": [[12.055, 0.0, 0.0], [0.0, 12.055, 0.0], [0.0, 0.0, 12.055]], "sites_fractional": [["O", 0.1504, 0.9259, 0.9844], ["O", 0.5296, 0.3201, 0.4813], ["O", 0.5121, 0.4794, 0.9691], ["Ca", 0.0805, 0.2464, 0.4682], ["O", 0.8338, 0.1851, 0.2417], ["Si", 0.8611, 0.7533, 0.0413], ["Ca", 0.1688, 0.741, 0.961], ["O", 0.4451, 0.6489, 0.3682], ["Si", 0.5439, 0.5182, 0.0919], ["Si", 0.8211, 0.1458, 0.3708], ["Si", 0.1176, 0.4981, 0.078], ["O", 0.2127, 0.3881, 0.5857], ["O", 0.946, 0.2935, 0.7976], ["O", 0.4545, 0.6463, 0.5893], ["O", 0.181, 0.32, 0.7905], ["Si", 0.4333, 0.7272, 0.4788], ["Ca", 0.4545, 0.5982, 0.8411], ["Si", 0.6387, 0.1557, 0.8696], ["O", 0.4188, 0.0048, 0.2464], ["Si", 0.4279, 0.7566, 0.0446], ["O", 0.5196, 0.8256, 0.4639], ["Ca", 0.693, 0.2834, 0.1401], ["Ca", 0.8409, 0.0074, 0.9059], ["Ca", 0.6721, 0.9317, 0.4757], ["O", 0.1416, 0.2012, 0.0078], ["O", 0.7175, 0.2044, 0.4353], ["O", 0.3217, 0.3136, 0.9569], ["O", 0.3328, 0.4675, 0.802], ["Ca", 0.4023, 0.4355, 0.5874], ["O", 0.3437, 0.1005, 0.0223], ["O", 0.5513, 0.1827, 0.2265], ["O", 0.7989, 0.0138, 0.3686], ["Ca", 0.0295, 0.4432, 0.6877], ["O", 0.0989, 0.2795, 0.278], ["O", 0.1353, 0.636, 0.5544], ["O", 0.93, 0.1503, 0.4525], ["Si", 0.8357, 0.9551, 0.6763], ["O", 0.7646, 0.2, 0.8335], ["Ca", 0.4927, 0.341, 0.8433], ["O", 0.9921, 0.3962, 0.5144], ["O", 0.7758, 0.8556, 0.0309], ["Ca", 0.7836, 0.5964, 0.7822], ["O", 0.7976, 0.8749, 0.7782], ["O", 0.8963, 0.8373, 0.2846], ["O", 0.5401, 0.49, 0.7015], ["Si", 0.839, 0.3095, 0.8798], ["Ca", 0.8293, 0.1989, 0.636], ["Ca", 0.8354, 0.5013, 0.0446], ["Ca", 0.0734, 0.154, 0.8143], ["O", 0.6216, 0.9805, 0.2296], ["O", 0.2813, 0.3743, 0.3529], ["O", 0.5374, 0.0659, 0.4256], ["Si", 0.1843, 0.7202, 0.4615], ["O", 0.3677, 0.2624, 0.6679], ["Ca", 0.6191, 0.5747, 0.3463], ["Ca", 0.5201, 0.0536, 0.059], ["O", 0.0021, 0.439, 0.095], ["O", 0.6698, 0.4848, 0.1261], ["Si", 0.8244, 0.7235, 0.2877], ["Si", 0.5783, 0.6068, 0.6423], ["O", 0.608, 0.6859, 0.7509], ["O", 0.1302, 0.6295, 0.1005], ["Si", 0.2504, 0.3992, 0.8786], ["O", 0.7298, 0.3506, 0.584], ["Ca", 0.0623, 0.7472, 0.2448], ["Ca", 0.8309, 0.4932, 0.5049], ["O", 0.6664, 0.5992, 0.5441], ["O", 0.2925, 0.2498, 0.1689], ["O", 0.9874, 0.8098, 0.0472], ["O", 0.2077, 0.4455, 0.1659], ["O", 0.3489, 0.7798, 0.1521], ["Si", 0.0476, 0.9357, 0.0701], ["O", 0.853, 0.6763, 0.1571], ["Ca", 0.2787, 0.9635, 0.1407], ["O", 0.7881, 0.4318, 0.8678], ["Si", 0.532, 0.0638, 0.2923], ["O", 0.851, 0.6638, 0.944], ["O", 0.5604, 0.1796, 0.7659], ["Si", 0.2354, 0.2815, 0.6651], ["O", 0.3056, 0.7707, 0.491], ["O", 0.3521, 0.7139, 0.9424], ["O", 0.8469, 0.2857, 0.013], ["Si", 0.2719, 0.2103, 0.036], ["Ca", 0.9886, 0.2334, 0.1243], ["O", 0.6973, 0.4116, 0.3704], ["O", 0.0921, 0.8144, 0.4362], ["Ca", 0.6453, 0.8395, 0.8802], ["O", 0.0985, 0.9314, 0.1948], ["Ca", 0.5121, 0.1578, 0.589], ["O", 0.1896, 0.6449, 0.347], ["O", 0.502, 0.8628, 0.014], ["O", 0.9085, 0.5766, 0.659], ["O", 0.9548, 0.0316, 0.054], ["O", 0.8788, 0.6409, 0.379], ["Ca", 0.4545, 0.3199, 0.2995], ["Ca", 0.8001, 0.9744, 0.1881], ["Ca", 0.5188, 0.8237, 0.2642], ["Ca", 0.9587, 0.7155, 0.5536], ["O", 0.9257, 0.0442, 0.734], ["Ca", 0.1362, 0.4856, 0.4407], ["O", 0.5952, 0.2247, 0.9773], ["O", 0.7326, 0.0308, 0.6278], ["Si", 0.2147, 0.3329, 0.2439], ["O", 0.1658, 0.4783, 0.9487], ["O", 0.1543, 0.1794, 0.6369], ["O", 0.6927, 0.7412, 0.2984], ["Si", 0.6661, 0.3272, 0.4691], ["Ca", 0.9708, 0.9543, 0.4198], ["O", 0.6524, 0.0282, 0.9112], ["O", 0.4704, 0.475, 0.1974], ["Ca", 0.3249, 0.5976, 0.2294], ["O", 0.5163, 0.6577, 0.0896], ["O", 0.8834, 0.8847, 0.5711]]}, "structure_after_r2scan": {"lattice_angstrom": [[12.434, 0.104, -0.1], [0.104, 12.09, 0.198], [-0.1, 0.198, 11.513]], "sites_fractional": [["O", 0.1316, 0.9577, 0.97], ["O", 0.5268, 0.3067, 0.488], ["O", 0.5102, 0.4968, 0.9469], ["Ca", 0.0723, 0.2422, 0.49], ["O", 0.833, 0.1883, 0.2508], ["Si", 0.8685, 0.7585, 0.0413], ["Ca", 0.1831, 0.7708, 0.957], ["O", 0.4549, 0.6583, 0.3422], ["Si", 0.5384, 0.5307, 0.0759], ["Si", 0.8199, 0.1404, 0.3828], ["Si", 0.1137, 0.5079, 0.0617], ["O", 0.2199, 0.3498, 0.5608], ["O", 0.9561, 0.2695, 0.839], ["O", 0.458, 0.6301, 0.5717], ["O", 0.1751, 0.3204, 0.7857], ["Si", 0.4407, 0.7237, 0.4632], ["Ca", 0.4384, 0.6069, 0.8038], ["Si", 0.6428, 0.1659, 0.8776], ["O", 0.4273, 0.9903, 0.2352], ["Si", 0.4169, 0.7694, 0.0232], ["O", 0.5262, 0.8196, 0.4586], ["Ca", 0.6875, 0.288, 0.1588], ["Ca", 0.837, 0.0096, 0.9129], ["Ca", 0.6654, 0.9362, 0.4717], ["O", 0.14, 0.2095, 0.0315], ["O", 0.7079, 0.1849, 0.4411], ["O", 0.3116, 0.3255, 0.9625], ["O", 0.3252, 0.4682, 0.7859], ["Ca", 0.3911, 0.4237, 0.5725], ["O", 0.3355, 0.1123, 0.0264], ["O", 0.5431, 0.1722, 0.2247], ["O", 0.8113, 0.008, 0.3802], ["Ca", 0.0015, 0.4341, 0.7353], ["O", 0.1119, 0.3118, 0.3018], ["O", 0.1561, 0.6322, 0.5611], ["O", 0.9222, 0.1537, 0.4709], ["Si", 0.8439, 0.941, 0.6843], ["O", 0.7661, 0.208, 0.8485], ["Ca", 0.4841, 0.344, 0.8386], ["O", 0.9942, 0.3929, 0.5458], ["O", 0.776, 0.8542, 0.0416], ["Ca", 0.7862, 0.6204, 0.7767], ["O", 0.7983, 0.8629, 0.7907], ["O", 0.8996, 0.833, 0.2941], ["O", 0.533, 0.4705, 0.6889], ["Si", 0.8447, 0.3104, 0.8958], ["Ca", 0.8181, 0.1855, 0.6443], ["Ca", 0.8346, 0.5084, 0.0471], ["Ca", 0.0821, 0.1306, 0.8407], ["O", 0.6275, 0.975, 0.2613], ["O", 0.3015, 0.4106, 0.3462], ["O", 0.517, 0.0621, 0.4364], ["Si", 0.1963, 0.7152, 0.4576], ["O", 0.3637, 0.2518, 0.6905], ["Ca", 0.6197, 0.5625, 0.3233], ["Ca", 0.5074, 0.0643, 0.0555], ["O", 0.0036, 0.4486, 0.0886], ["O", 0.6639, 0.5176, 0.1159], ["Si", 0.8354, 0.717, 0.2938], ["Si", 0.5796, 0.5825, 0.6263], ["O", 0.6095, 0.666, 0.7318], ["O", 0.1249, 0.6388, 0.078], ["Si", 0.2434, 0.4043, 0.8674], ["O", 0.7337, 0.3444, 0.5701], ["Ca", 0.063, 0.7446, 0.2388], ["Ca", 0.8366, 0.4876, 0.5139], ["O", 0.6627, 0.5726, 0.5232], ["O", 0.2945, 0.2583, 0.1861], ["O", 0.9849, 0.8254, 0.0403], ["O", 0.2084, 0.4529, 0.1488], ["O", 0.3176, 0.7895, 0.1118], ["Si", 0.0405, 0.9494, 0.0693], ["O", 0.8737, 0.6758, 0.1607], ["Ca", 0.2718, 0.9723, 0.1463], ["O", 0.8221, 0.4374, 0.8524], ["Si", 0.5253, 0.0551, 0.2983], ["O", 0.8549, 0.6703, 0.9432], ["O", 0.5732, 0.1867, 0.7619], ["Si", 0.235, 0.2633, 0.6704], ["O", 0.3158, 0.7661, 0.4768], ["O", 0.3592, 0.7399, 0.9019], ["O", 0.8326, 0.3064, 0.0361], ["Si", 0.2673, 0.2224, 0.0483], ["Ca", 0.9878, 0.2534, 0.1364], ["O", 0.6657, 0.3799, 0.3399], ["O", 0.104, 0.8105, 0.4348], ["Ca", 0.6463, 0.8478, 0.8916], ["O", 0.0988, 0.9319, 0.1955], ["Ca", 0.4916, 0.1505, 0.599], ["O", 0.1928, 0.6408, 0.3403], ["O", 0.5009, 0.8701, 0.0173], ["O", 0.9102, 0.5801, 0.6615], ["O", 0.9466, 0.0437, 0.0643], ["O", 0.8939, 0.631, 0.3869], ["Ca", 0.4587, 0.3199, 0.2947], ["Ca", 0.7974, 0.9747, 0.1959], ["Ca", 0.5389, 0.8154, 0.2448], ["Ca", 0.9802, 0.7075, 0.556], ["O", 0.9231, 0.0339, 0.7452], ["Ca", 0.1293, 0.4806, 0.4521], ["O", 0.5913, 0.2338, 0.9826], ["O", 0.742, 0.0139, 0.6293], ["Si", 0.2237, 0.355, 0.2511], ["O", 0.1527, 0.4833, 0.926], ["O", 0.1617, 0.1563, 0.6556], ["O", 0.7066, 0.7274, 0.2942], ["Si", 0.6573, 0.3114, 0.4638], ["Ca", 0.9784, 0.9481, 0.4275], ["O", 0.6548, 0.0367, 0.9234], ["O", 0.4732, 0.4719, 0.1819], ["Ca", 0.3276, 0.5935, 0.2204], ["O", 0.4923, 0.6654, 0.084], ["O", 0.905, 0.8715, 0.5866]]}, "run_times": ["r²SCAN and HSE06 on the channel's crystal in our DFT code (8 atoms): 8 s on 16 vCPUs (Intel Xeon).", "melt, quench and vibrations of the glass with PET-MAD, 6 runs (113 atoms): 1,828 to 2,548 s each on 4 vCPUs (AMD EPYC).", "r²SCAN relaxation of the glass in our DFT code, 6 runs (113 atoms): 233 to 663 s each on 16 vCPUs (AMD EPYC, Intel Xeon).", "levels of the glass in our DFT code, once with HSE06 and twice with dielectric-dependent PBE0, 6 runs (113 atoms): 206 to 513 s each on 16 vCPUs (AMD EPYC, Intel Xeon).", "melt and quench of the insulator on the channel with PET-MAD, 10 runs (288 atoms): 1,222 to 1,606 s each on 16 vCPUs (AMD EPYC).", "r²SCAN relaxation of the stack in our DFT code, 10 runs (384 atoms): 162 to 609 s each on 16 vCPUs (AMD EPYC, Intel Xeon)."]}